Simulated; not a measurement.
{"formula": "La2Ru2Ga2C", "space_group": "C2/m", "property": "Mössbauer parameters", "of": {"nucleus": "99Ru"}, "method": {"name": "r²SCAN", "program": "dft", "known_error": "In our tests its isomer shifts missed 11 measured ones by 0.06 mm/s on average, of a range of 1.9."}, "notes": ["The parameters are for atoms at rest. Velocities are for the γ ray of 89.4 keV. The coupling is eQVzz, for the excited level's tabulated quadrupole moment Q of +231 mb (Stone, IAEA, INDC(NDS)-0833, 2021).", "The isomer shift is against Ru metal, from the density at the nucleus by a straight line that is fitted to the measured shifts of 11 sites. Four of those are complex ions, which we calculated in salts of our own choice. We haven't compared this nucleus's calculated couplings with measured ones."], "values": {"sites": {"Ru": {"isomer_shift_mm_per_s": -0.13, "quadrupole_coupling_mm_per_s": -0.07, "Vzz_1e21_V_per_m2": -0.88, "asymmetry": 0.25, "Vzz_axis": "at 53° to its shortest bond (to C)"}}}, "structure": {"cell": {"a": 11.55, "b": 4.274, "c": 7.438, "beta": 130.33}, "sites": [["La", "4i", 0.4423, 0, 0.1764], ["Ru", "4i", 0.1929, 0, 0.2978], ["Ga", "4i", 0.1684, 0, 0.6108], ["C", "2a", 0, 0, 0]], "relaxed_in": "r²SCAN", "starting_structure": "a calculated one from the Alexandria database"}, "ground_state": {"method": "r²SCAN", "program": "dft", "energy_above_hull_meV_per_atom": 0, "magnetic_order": "none"}, "notes_on_the_results": {"notes": ["By Löwdin's projections, Ru's d orbitals hold 7.28 electrons, and dxy + dx²−y² − (dxz + dyz)/2 − dz² is +0.02, with z along the axis of Vzz. These counts move charge from anions to cations, so they compare only between sites with like neighbours, and to about 0.03 electron. A positive imbalance makes Vzz more positive, but uneven p orbitals, which aren't counted, often outweigh it."]}, "run_times": {"this_property": ["r²SCAN single point with electric field gradients, 2 runs (7 atoms): 20 s (1,536 k-points) and 22 s (2,880 k-points) on 16 vCPUs (AMD EPYC).", "r²SCAN single point (7 atoms, 672 k-points): 16 s on 16 vCPUs (AMD EPYC).", "Together these used 15 vCPU-minutes."]}}